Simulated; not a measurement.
{"formula": "Ti3Ni7P4", "space_group": "C2/m", "property": "relaxed structure and formation energy", "method": {"name": "r²SCAN", "program": "dft", "known_error": "On compounds other than oxides and halides in our tests, it missed measured formation enthalpies by 0.06 eV per atom and volumes by 1.6% on average. Its competing phases and elements may have used any of our builds. Put on one zero, their energies agreed within 0.13 meV per atom in nine of ten, but about one magnetic run in fifty ended in another state."}, "notes": ["A learned potential took the relaxation's first steps, and DFT finished it. No distortion of lower symmetry was looked for, except any that an order of spins or orbitals brings, so the crystal may be unstable against one.", "The hull is built from a list of measured and predicted phases of these elements, in the same method. Most of those were relaxed by a learned potential and then loosely by DFT, which in a few left the potential's cell as it was.", "In our tests the cohesive energies of 22 transition metals missed by 0.4 eV per atom on average, and a compound carries its elements' errors in proportion.", "The states at the Fermi level are averaged over about 0.1 eV.", "A label such as Ti1 counts that element's sites, in the structure's order.", "The formation energy is relative to ω-Ti (lower in r²SCAN than its usual form), ferromagnetic fcc Ni and black P (measured enthalpies usually start from red P or else from white P, which lies higher).", "Our list of phases has no other structure of this formula, so none was compared."], "values": {"formation_energy_eV_per_atom": -0.871, "energy_above_hull_meV_per_atom": 0, "cohesive_energy_eV_per_atom": 5.17, "band_gap_eV": 0.0, "states_at_fermi_level_per_eV_per_atom": 0.52, "unenhanced_sommerfeld_coefficient_mJ_per_K2_per_mol_of_atoms": 1.22, "density_g_per_cm3": 6.84, "volume_Å3_per_atom": 11.77, "magnetic_order": "none", "dimensions_of_bonding": 3, "is_polar": false, "nearest_neighbours_Å": {"Ni–P": 2.2, "Ti–P": 2.6}, "neighbours": {"Ti1": "6 P (2 at 2.61 and 4 at 2.67 Å) and 10 Ni (2 at 2.96, 4 at 2.97 and 4 at 3.04 Å) [TiP₆ octahedron, angles 84 to 96°]", "Ti2": "4 P (2 at 2.60 and 2 at 2.63 Å) and 10 Ni at 2.65 to 2.80 Å [2 more P at 3.38 to 3.45 Å]", "Ni1": "2 P at 2.21 Å (180° apart), 6 Ni (4 at 2.53 and 2 at 2.66 Å) and 4 Ti at 2.68 Å", "Ni2": "3 P (2 at 2.27 and 1 at 2.30 Å), 5 Ni (2 at 2.49, 2 at 2.53 and 1 at 2.66 Å) and 4 Ti (1 at 2.65, 2 at 2.66 and 1 at 2.96 Å) [1 more P at 3.08 Å]", "Ni3": "4 P (1 at 2.20, 2 at 2.24 and 1 at 2.26 Å), 3 Ni (1 at 2.49 and 2 at 2.57 Å) and 5 Ti (2 at 2.75, 1 at 2.80 and 2 at 3.04 Å) [NiP₄ tetrahedron, angles 105 to 113°]", "Ni4": "3 P (1 at 2.21 and 2 at 2.23 Å), 5 Ni (3 at 2.49 and 2 at 2.53 Å) and 4 Ti (1 at 2.65, 1 at 2.74 and 2 at 2.97 Å)", "P1": "6 Ni at 2.21 to 2.26 Å and 3 Ti (1 at 2.61 and 2 at 2.63 Å)", "P2": "5 Ni at 2.20 to 2.30 Å and 4 Ti (2 at 2.60 and 2 at 2.67 Å)"}, "shortest_distances_of_other_pairs_Å": {"Ti–Ti": 3.55}, "lowest_mixture_of_other_formulas": [{"formula": "TiNiP", "space_group": "Pnma", "share_of_atoms": 0.6, "formation_energy_eV_per_atom": -1.131, "structure_is_from": "the Materials Project"}, {"formula": "Ni3P", "space_group": "I-4", "share_of_atoms": 0.343, "formation_energy_eV_per_atom": -0.438, "structure_is_from": "the Materials Project"}, {"formula": "TiNi3", "space_group": "P6_3/mmc", "share_of_atoms": 0.057, "formation_energy_eV_per_atom": -0.465, "structure_is_from": "the Materials Project"}], "energy_above_that_mixture_meV_per_atom": -15}, "structure": {"cell": {"a": 13.511, "b": 3.561, "c": 8.341, "beta": 124.83}, "sites": [["Ti", "2a", 0, 0, 0], ["Ti", "4i", 0.3197, 0, 0.3225], ["Ni", "2c", 0, 0, 0.5], ["Ni", "4i", 0.1692, 0, 0.4305], ["Ni", "4i", 0.3106, 0, 0.9792], ["Ni", "4i", 0.4875, 0, 0.7041], ["P", "4i", 0.1082, 0, 0.8227], ["P", "4i", 0.3397, 0, 0.7453]], "relaxed_in": "r²SCAN", "before_relaxation": {"source": "a guess, made by putting other elements into another crystal's structure, and relaxing or resizing it with learned potentials", "space_group": "C2/m", "cell": {"a": 13.495, "b": 3.571, "c": 8.326, "beta": 124.8}, "sites": [["Ti", "2a", 0, 0, 0], ["Ti", "4i", 0.3179, 0, 0.3184], ["Ni", "2c", 0, 0, 0.5], ["Ni", "4i", 0.1692, 0, 0.4329], ["Ni", "4i", 0.3112, 0, 0.9795], ["Ni", "4i", 0.4868, 0, 0.7016], ["P", "4i", 0.108, 0, 0.8235], ["P", "4i", 0.3405, 0, 0.7454]]}}, "notes_on_the_results": {"notes": ["Through its 6 P, Ti1 shares edges with 4 Ti and 10 Ni, and corners with 8 Ti (Ti–P–Ti 137 to 146°) and 12 Ni. Through its 4 P, Ti2 shares edges with 3 Ti and 5 Ni, and corners with 4 Ti (Ti–P–Ti 137 to 146°) and 12 Ni. Through its 2 to 4 P, each Ni shares edges with 0 to 5 Ti and 0 to 3 Ni, and corners with 3 to 8 Ti and 8 to 13 Ni (Ni–P–Ni 68 to 153°).", "The relaxed crystal is itself among the listed phases, one built by analogy with a form of Sc₃Ni₇P₄.", "No lower state came from starting with parallel or opposed spins."]}, "run_times": {"relaxation_and_ground_state": ["The learned potential PET-OMat, first guess at the structure, which DFT may not use (14 atoms): 14 s on 4 vCPUs (AMD EPYC).", "r²SCAN single point, 2 runs (14 atoms): 16 s (225 k-points, light settings) and 26 s (60 k-points, spin-polarised) on 4 vCPUs (AMD EPYC).", "r²SCAN single point, 9 runs (14 atoms): from 8 s (576 k-points) to 19 s (225 k-points, spin-polarised, light settings) on 16 vCPUs (AMD EPYC), summing to 1.7 min.", "r²SCAN relaxation (14 atoms, 288 k-points, 5 steps): 15 s on 16 vCPUs (AMD EPYC).", "r²SCAN single point with band energies (14 atoms, 288 k-points, bands at 377 k-points): 23 s on 16 vCPUs (AMD EPYC).", "Together these used 41 vCPU-minutes."]}}